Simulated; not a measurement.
{"formula": "KPb2BiCl8", "space_group": "P2/m", "property": "band gap", "method": {"name": "HSE06, without phonons or spin–orbit coupling, but for the values that name the coupling", "program": "dft", "known_error": "In our tests on ten halides of Tl or Pb, HSE06 without spin–orbit coupling missed the measured gap by 0.3 eV on average, either way."}, "notes": ["The change that spin–orbit coupling makes to the gap is from HSE06 made self-consistent with it.", "If this is a halide perovskite, its gap with the coupling is far too narrow: in our tests by 0.5 eV with germanium, and in static cubic cells by 1.1 to 2.1 with tin and 1.5 with lead.", "Coordinates of k are in the reciprocal axes of the conventional cell."], "values": {"band_gap_eV": 3.69, "gap_type": "indirect", "valence_top_at": "zone-boundary point k = (0, 0.5, 0)", "conduction_bottom_at": "zone-boundary point k = (0, 0, 0.5)", "least_direct_gap_eV": 4.12, "least_direct_gap_at": "zone-boundary point k = (0.5, 0, 0)", "band_gap_with_spin_orbit_eV": 2.71, "least_direct_gap_with_spin_orbit_eV": 3.07}, "structure": {"cell": {"a": 6.539, "b": 8.767, "c": 6.617, "beta": 90.36}, "sites": [["K", "1a", 0, 0, 0], ["Pb", "2l", 0.5, 0.247, 0.5], ["Bi", "1b", 0, 0.5, 0], ["Cl", "2m", 0.2604, 0, 0.6249], ["Cl", "2n", 0.2309, 0.5, 0.6568], ["Cl", "4o", 0.2497, 0.2763, 0.1407]], "relaxed_in": "r²SCAN+rVV10", "starting_structure": "a calculated one from the Alexandria database"}, "ground_state": {"method": "r²SCAN+rVV10", "program": "dft", "energy_above_hull_meV_per_atom": 65, "band_gap_eV": 3.26, "band_gap_with_spin_orbit_eV": 2.29, "magnetic_order": "none"}, "run_times": {"this_property": ["HSE06 single point with band energies, 2 runs (12 atoms): 15 s (12 k-points, bands at 3 k-points) and 28 s (16 k-points, bands at 7 k-points) on 16 vCPUs (Intel Xeon).", "HSE06+SOC single point with band energies (12 atoms, 12 k-points, bands at 3 k-points): 89 s on 16 vCPUs (Intel Xeon).", "Together these used 35 vCPU-minutes."]}}